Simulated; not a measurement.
{"conductor": "Au (fcc)", "space_group": "Fm-3m (225)", "shape": "a free-standing (111) film", "atoms_in_the_bare_cut's_repeat": "Au3", "cover_on_the_upper_face": "O", "nominal_thickness_nm_at_r²SCAN's_lattice": 0.71, "series": ["The (111) films of Au (fcc), with O on the upper face", "Covers on the 0.71 nm (111) film of Au (fcc)"], "about": "The ballistic conductance counts the channels that are open along the current, with the atoms at rest. It's the most that this perfect periodic structure could pass, with ideal contacts, and isn't a resistivity: a real line conducts far less once it's longer than a mean free path, and roughness can scatter its surface's states most.", "method": "Plane-wave PAW DFT in VASP, in r²SCAN, PBEsol, RPBE and PBEsol+SOC, at 450 eV, with the datasets O and Au, about 13 Å of vacuum and no dipole correction. The structure is r²SCAN's, and in PBEsol and RPBE it's scaled evenly to that method's own bulk volume, without being relaxed again. PBEsol+SOC adds spin–orbit coupling to PBEsol's converged potential, without further self-consistency. The self-consistent run, which gives the work function, has a Gaussian smearing of 0.06 eV, and k-points that span 96 Å or more. In its fixed potential we took the bands and their slopes at 399 k-points in r²SCAN, on a mesh that is 2 times as fine near the Fermi level. Our own script then continued each level linearly across its cell of that mesh, found the chemical potential at 300 K, and averaged the number of open channels over the electrons' energies. The bulk's values are calculated likewise, along the same direction. The nominal thickness is that of a layer that holds the conductor's atoms at the bulk's mean volume for an atom. The adsorption energy is over the bare film and half of a molecule of O2, at 0 K and with no zero-point energy, so a negative one binds. 1 fΩ m² is 10⁻¹⁵ Ω m², and one quantum is 77.5 µS.", "structure_found_by": "It's a flat cut through the crystal. It keeps r²SCAN's bulk lattice along its plane, in the shortest repeat. PBEsol relaxed all its atoms, both as cut and from a shaken start with no symmetry. The shaken one ended no lower, to within 4 meV, so r²SCAN then relaxed the other. Longer repeats and other packings weren't searched, so it needn't be the lowest form, and a real film might reconstruct or break up. One O atom in each 2 of those repeats was then set on the upper face at 6 places in turn, and the whole film was shaken and relaxed in PBEsol. Those ended up to 0.15 eV apart, and r²SCAN relaxed the lowest, in any symmetry that it nearly had and that cost it no energy. It did the same for the next that was over 0.02 eV higher, and this is the lower of the two. Other coverages, other orders and starts beneath the face weren't tried. The cover has one atom in every 2 repeats of the bare film, or 6.8 per nm². It's perfectly ordered, so it changes the bands but scatters nothing. Its atoms lie 2.9 Å apart, in rows that are 5.1 Å apart and run at 60° to [10-1] and 30° to [1-21]. r²SCAN's relaxation has 0.1 eV of smearing, and k-points that span 40 Å or more. With those it also tried a start with parallel moments and one with mixed signs. No moment of 0.1 μB stayed that lowers the cell by 3 meV, so the final runs start with no spin.", "tests": "Our sums gave free electrons' exact conductance within 1% in one, two and three dimensions, but they can miscount at a node or a small gap, usually upwards, unless the mesh there is very fine. Several metals' bulk conductances are within about 1% of those that a second code, our DFT code, gave by another method, and CoSi's and CuAl2's within 3%. A finer mesh moved most tested bulks' by at most about 1%. In seven films, of Cu, Ru, Mo, NiAl, MoP, CoSi and NbAs, a cutoff of 600 eV, 5 Å more vacuum, denser k-points or a finer mesh for the bands moved r²SCAN's conductance by at most 1.1%, its excess energy by 0.4% and its work function by 0.03 eV (0.7%). ", "lab_check": "The conductance hasn't been checked against measurements. The work functions missed our check, on 24 clean faces of ten elements, in films of 1.5 nm or more, against Derry, Kern and Worth's recommended values (as arXiv:1902.07811 quotes them). On average r²SCAN's were 0.28 eV (5.9%) off, PBEsol's 0.20 eV (4.2%) and RPBE's 0.41 eV (8.7%), mostly too low, where our mark was 5%. Their changes between faces were 38 to 43% off, against a mark of 35%, though about 89% had the right sign.", "doubts": ["Some of these results are doubtful; see the notes after them."], "results": {"r²SCAN": {"ballistic_conductance_along": {"[10-1]": {"in_quanta_of_2e2_over_h_per_nm_of_width": 4.53, "per_area_of_the_cross_section_per_fOhm_m2": 0.491, "the_bulk's_per_fOhm_m2": 0.902, "over_the_bulk's": 0.544, "over_the_bare_film's": 0.508, "quanta_with_the_chemical_potential_shifted_by_eV": {"-0.2": 4.51, "-0.1": 4.68, "+0.1": 4.45, "+0.2": 4.42}, "conductivity_over_the_bulk's_if_all_states_had_one_lifetime": 0.408}, "[1-21]": {"in_quanta_of_2e2_over_h_per_nm_of_width": 4.95, "per_area_of_the_cross_section_per_fOhm_m2": 0.536, "the_bulk's_per_fOhm_m2": 0.865, "over_the_bulk's": 0.62, "over_the_bare_film's": 0.597, "quanta_with_the_chemical_potential_shifted_by_eV": {"-0.2": 4.8, "-0.1": 4.9, "+0.1": 4.97, "+0.2": 4.96}, "conductivity_over_the_bulk's_if_all_states_had_one_lifetime": 0.478}}, "density_of_states_at_the_chemical_potential_per_eV_and_atom_of_the_conductor": 0.301, "the_bulk's_density_of_states": 0.27, "mean_of_the_two_faces'_work_functions_eV": 5.78, "adsorption_energy_eV_per_atom": 0.16}, "PBEsol": {"lengths_scaled_by": 0.9891, "ballistic_conductance_along": {"[10-1]": {"in_quanta_of_2e2_over_h_per_nm_of_width": 4.67, "per_area_of_the_cross_section_per_fOhm_m2": 0.512, "the_bulk's_per_fOhm_m2": 0.918, "over_the_bulk's": 0.558, "over_the_bare_film's": 0.513, "quanta_with_the_chemical_potential_shifted_by_eV": {"-0.2": 4.49, "-0.1": 4.74, "+0.1": 4.5, "+0.2": 4.46}, "conductivity_over_the_bulk's_if_all_states_had_one_lifetime": 0.399}, "[1-21]": {"in_quanta_of_2e2_over_h_per_nm_of_width": 5.02, "per_area_of_the_cross_section_per_fOhm_m2": 0.55, "the_bulk's_per_fOhm_m2": 0.883, "over_the_bulk's": 0.622, "over_the_bare_film's": 0.598, "quanta_with_the_chemical_potential_shifted_by_eV": {"-0.2": 4.86, "-0.1": 4.96, "+0.1": 5.0, "+0.2": 5.0}, "conductivity_over_the_bulk's_if_all_states_had_one_lifetime": 0.463}}, "density_of_states_at_the_chemical_potential_per_eV_and_atom_of_the_conductor": 0.34, "the_bulk's_density_of_states": 0.284, "mean_of_the_two_faces'_work_functions_eV": 5.74, "adsorption_energy_eV_per_atom": 0.14}, "RPBE": {"lengths_scaled_by": 1.0173, "ballistic_conductance_along": {"[10-1]": {"in_quanta_of_2e2_over_h_per_nm_of_width": 4.48, "per_area_of_the_cross_section_per_fOhm_m2": 0.477, "the_bulk's_per_fOhm_m2": 0.873, "over_the_bulk's": 0.547, "over_the_bare_film's": 0.513, "quanta_with_the_chemical_potential_shifted_by_eV": {"-0.2": 4.37, "-0.1": 4.62, "+0.1": 4.38, "+0.2": 4.35}, "conductivity_over_the_bulk's_if_all_states_had_one_lifetime": 0.407}, "[1-21]": {"in_quanta_of_2e2_over_h_per_nm_of_width": 4.87, "per_area_of_the_cross_section_per_fOhm_m2": 0.519, "the_bulk's_per_fOhm_m2": 0.836, "over_the_bulk's": 0.621, "over_the_bare_film's": 0.598, "quanta_with_the_chemical_potential_shifted_by_eV": {"-0.2": 4.71, "-0.1": 4.83, "+0.1": 4.89, "+0.2": 4.91}, "conductivity_over_the_bulk's_if_all_states_had_one_lifetime": 0.474}}, "density_of_states_at_the_chemical_potential_per_eV_and_atom_of_the_conductor": 0.338, "the_bulk's_density_of_states": 0.295, "mean_of_the_two_faces'_work_functions_eV": 5.59, "adsorption_energy_eV_per_atom": 0.4}, "PBEsol+SOC": {"lengths_scaled_by": 0.9891, "ballistic_conductance_along": {"[10-1]": {"in_quanta_of_2e2_over_h_per_nm_of_width": 4.5, "per_area_of_the_cross_section_per_fOhm_m2": 0.493, "the_bulk's_per_fOhm_m2": 0.917, "over_the_bulk's": 0.538, "over_the_bare_film's": 0.492, "quanta_with_the_chemical_potential_shifted_by_eV": {"-0.2": 4.17, "-0.1": 4.37, "+0.1": 4.68, "+0.2": 4.64}, "conductivity_over_the_bulk's_if_all_states_had_one_lifetime": 0.381}, "[1-21]": {"in_quanta_of_2e2_over_h_per_nm_of_width": 5.01, "per_area_of_the_cross_section_per_fOhm_m2": 0.549, "the_bulk's_per_fOhm_m2": 0.884, "over_the_bulk's": 0.621, "over_the_bare_film's": 0.596, "quanta_with_the_chemical_potential_shifted_by_eV": {"-0.2": 4.9, "-0.1": 4.96, "+0.1": 5.18, "+0.2": 5.32}, "conductivity_over_the_bulk's_if_all_states_had_one_lifetime": 0.468}}, "density_of_states_at_the_chemical_potential_per_eV_and_atom_of_the_conductor": 0.286, "the_bulk's_density_of_states": 0.3}}, "agreement_on_the_conductance_per_area": {"[10-1]": {"range_across_methods_as_percent_of_their_mean": 7, "it_is": "below the bulk's in every method"}, "[1-21]": {"range_across_methods_as_percent_of_their_mean": 6, "it_is": "below the bulk's in every method"}}, "inside_the_film": {"about": "In r²SCAN. The shares of the conductance along [10-1] weigh each state by its projections on the atoms' spheres, which favour d orbitals.", "layers": 3, "spacings_of_the_top_layers_in_the_bulk_and_here_A": [[2.383, 2.665], [2.383, 2.43]], "the_cover": {"atoms_per_nm2": 6.8, "height_over_the_conductor's_highest_atom_A": 0.54, "bonds_within_1.25_times_its_shortest_A": {"Au": [2.03, 2.03, 2.2]}, "percent_of_the_conductance": 8.6}, "percent_of_the_conductance_by_layer_from_the_top": [["Au2", 21.3], ["Au2", 32.7], ["Au2", 37.4]]}, "structure_in_r²SCAN": {"repeat_A": [[4.3776, 2.5274, 0.0], [-1.4592, 2.5274, 0.0]], "currents'_directions": {"[10-1]": [1.0, 0.0, 0.0], "[1-21]": [0.0, -1.0, 0.0]}, "atoms_A": [["Au", 2.792, 1.637, 7.428], ["Au", 1.36, 0.81, 9.766], ["Au", 0.123, 0.096, 12.058], ["Au", 4.221, 4.147, 7.374], ["Au", 2.757, 3.302, 9.896], ["Au", 1.18, 2.391, 12.935], ["O", 3.041, 1.781, 13.471]]}, "notes_on_the_results": {"doubts": ["An atom moved by 0.7 Å from the bare film, so this has partly rebuilt itself, and may no longer have the named faces or the crystal's packing.", "In r²SCAN the cover is unstable to its molecules at this coverage."]}, "run_times": ["r²SCAN relaxation of a bulk crystal, in VASP, 2 runs (1 atoms): 11 to 29 s each on 16 vCPUs (AMD EPYC, Intel Xeon).", "r²SCAN bands of a bulk crystal, in VASP (1 atoms): 140 s on 16 vCPUs (AMD EPYC).", "PBEsol relaxation of a bulk crystal, in VASP, 2 runs (1 atoms): 5 to 12 s each on 16 vCPUs (AMD EPYC).", "PBEsol bands of a bulk crystal, in VASP (1 atoms): 50 s on 16 vCPUs (AMD EPYC).", "RPBE relaxation of a bulk crystal, in VASP, 2 runs (1 atoms): 8 to 11 s each on 16 vCPUs (AMD EPYC).", "RPBE bands of a bulk crystal, in VASP (1 atoms): 76 s on 16 vCPUs (Intel Xeon).", "PBEsol bands with spin–orbit coupling of a bulk crystal, in VASP (1 atoms): 169 s on 16 vCPUs (Intel Xeon).", "PBEsol relaxation of a film, in VASP, 10 runs (3 to 7 atoms): 23 to 1,627 s each on 16 vCPUs (AMD EPYC, Intel Xeon).", "r²SCAN relaxation of a film, in VASP, 3 runs (3 to 7 atoms): 98 to 1,268 s each on 16 vCPUs (AMD EPYC, Intel Xeon).", "r²SCAN single point of a film, in VASP, 7 runs (3 to 7 atoms): 82 to 449 s each on 16 vCPUs (AMD EPYC, Intel Xeon).", "r²SCAN bands of a film, in VASP, 2 runs (3 to 7 atoms): 349 to 1,746 s each on 16 vCPUs (AMD EPYC, Intel Xeon).", "r²SCAN single point of a bulk crystal, in VASP (1 atoms): 215 s on 16 vCPUs (AMD EPYC).", "PBEsol bands of a film, in VASP, 2 runs (3 to 7 atoms): 210 to 892 s each on 16 vCPUs (AMD EPYC, Intel Xeon).", "PBEsol single point of a bulk crystal, in VASP (1 atoms): 62 s on 16 vCPUs (AMD EPYC).", "RPBE bands of a film, in VASP, 2 runs (3 to 7 atoms): 126 to 1,132 s each on 16 vCPUs (AMD EPYC, Intel Xeon).", "RPBE single point of a bulk crystal, in VASP (1 atoms): 89 s on 16 vCPUs (AMD EPYC).", "PBEsol bands with spin–orbit coupling of a film, in VASP, 2 runs (3 to 7 atoms): 511 to 3,722 s each on 16 vCPUs (Intel Xeon).", "PBEsol relaxation of a film, in VASP, which ended unfinished (7 atoms): 1,547 s on 16 vCPUs (AMD EPYC).", "r²SCAN relaxation of a molecule, in VASP, 2 runs (2 atoms): 24 to 63 s each on 16 vCPUs (AMD EPYC).", "r²SCAN single point of a molecule, in VASP (2 atoms): 34 s on 16 vCPUs (AMD EPYC).", "PBEsol single point of a film, in VASP (3 atoms): 80 s on 16 vCPUs (AMD EPYC).", "PBEsol relaxation of a molecule, in VASP, 2 runs (2 atoms): 14 to 30 s each on 16 vCPUs (AMD EPYC).", "PBEsol single point of a molecule, in VASP (2 atoms): 14 s on 16 vCPUs (AMD EPYC).", "RPBE single point of a film, in VASP (3 atoms): 141 s on 16 vCPUs (Intel Xeon).", "RPBE relaxation of a molecule, in VASP, 2 runs (2 atoms): 17 to 28 s each on 16 vCPUs (AMD EPYC).", "RPBE single point of a molecule, in VASP (2 atoms): 13 s on 16 vCPUs (AMD EPYC)."]}